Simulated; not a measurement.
{"formula": "Ta2VSi2", "space_group": "P4/mbm", "property": "magnetic moments under pressure", "method": {"name": "r²SCAN, from cells of slightly less and more volume with the shape and atoms relaxed, at 0 K", "program": "dft", "known_error": "In our tests of r²SCAN on three strongly magnetic metals, the net moment's fall with pressure was within 12% of the measured one in two of them, but three times too small in YFe₂, and in 29 crystals whose d ln m/d ln V was 1 or more, another meta-GGA found no magnetic order in half, and typically differed by a factor of two in the rest."}, "notes": ["The values leave out spin–orbit coupling.", "The remaining notes are on the crystal's structure and ground state.", "r²SCAN can give a metal moments that are too large, or that the real one lacks, and can choose the wrong order."], "values": {"log_moment_slope_with_log_volume": 4.2, "hydrostatic_bulk_modulus_GPa": 212}, "structure": {"cell": {"a": 6.479, "c": 3.535}, "sites": [["Ta", "4g", 0.1715, 0.6715, 0], ["V", "2b", 0, 0, 0.5], ["Si", "4h", 0.3699, 0.8699, 0.5]], "relaxed_in": "r²SCAN", "starting_structure": "a calculated one from the Alexandria database"}, "ground_state": {"method": "r²SCAN", "program": "dft", "energy_above_hull_meV_per_atom": 67, "magnetic_order": "ferromagnetic"}, "notes_on_the_results": {"notes": ["With 2% less and more volume (steps of 0.02 in ln V), and the shape and atoms relaxed, in the same magnetic order, the pressure changes by +4.41 and −4.05 GPa, which is a bulk modulus of 212 GPa. Each 1% of volume changes a by 0.33% and c by 0.33%.", "The integral of the spin density's size, which is 0.25 μB per atom, changes by −8.41% when squeezed and by +8.39% when stretched, so d ln m/d ln V is 4.20. The net moment changes by −0.045 and +0.039 μB per formula unit."]}, "run_times": {"this_property": ["r²SCAN relaxation in a fixed cell, 5 runs (10 atoms, 576 k-points, spin-polarised, 2 steps): 14 to 32 s each on 16 vCPUs, summing to 1.9 min."]}}